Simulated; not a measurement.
{"series": "Loss of X from SnFX3 as a radical, in the gas", "what_changes": "the ligand X", "about": "These values are gathered from the members' own records, and the series may have further members that aren't given here. A pair of members is compared in the methods that have both. The methods disagree on it if two put it in opposite orders, each by more than any stated margin, and it's otherwise too close to tell if one is within that margin. Signs are counted likewise. A percentage is null where the mean size is within the margin. Agreement between methods doesn't show that they're right.", "quantities": [{"quantity": "the reaction's enthalpy at 298 K, in kJ/mol", "methods_and_checks": ["Single points, in Gaussian bases, on PBE0-D3(BJ) structures, with shared vibrational and spin–orbit terms. CCSD(T) is in a triple-zeta basis, with MP2's correction to quadruple zeta. A member may never have been made. The check that follows covers only the members that are marked as within it. On 36 measured main-group bond enthalpies (nearly all to H, halogens or alkyls, and none of them to Ga or In), ωB97M-V is off by a mean of 10 kJ/mol (3.1%), and passes the marks that were set beforehand."], "members": [{"member": "SnH3F (X = H)", "note": "It's within the check.", "ωB97M-V": 313.5, "PBE0-D3(BJ)": 302.2, "r²SCAN-D4": 301.7, "ωB97M(2)": 316.4, "CCSD(T)": 318.2}, {"member": "SnMe3F (X = Me)", "note": "It's within the check.", "ωB97M-V": 293.2, "PBE0-D3(BJ)": 283.7, "r²SCAN-D4": 264.0, "ωB97M(2)": 298.0, "CCSD(T)": 295.0}, {"member": "SnFCl3 (X = Cl)", "note": "It's within the check.", "ωB97M-V": 349.9, "PBE0-D3(BJ)": 342.9, "r²SCAN-D4": 341.9, "ωB97M(2)": 352.8, "CCSD(T)": 348.3}, {"member": "SnF(OH)3 (X = OH, hydroxo)", "ωB97M-V": 362.7, "PBE0-D3(BJ)": 349.0, "r²SCAN-D4": 345.4, "ωB97M(2)": 371.3, "CCSD(T)": 372.6}], "agreement": {"margin": 4.0, "all methods": {"on_each_member's_sign": {"agree": 4, "disagree": 0}, "on_each_pair's_order": {"agree": 5, "disagree": 0, "too_close_to_tell": 1}}, "PBE0-D3(BJ) against ωB97M-V": {"on_each_member's_sign": {"agree": 4, "disagree": 0}, "on_each_pair's_order": {"agree": 6, "disagree": 0}, "mean_difference": -10.4, "mean_absolute_difference_as_percent_of_the_mean_size": 3.1, "mean_absolute_difference_in_changes_between_members_as_percent_of_their_mean_size": 8.9}, "r²SCAN-D4 against ωB97M-V": {"on_each_member's_sign": {"agree": 4, "disagree": 0}, "on_each_pair's_order": {"agree": 5, "disagree": 0, "too_close_to_tell": 1}, "mean_difference": -16.6, "mean_absolute_difference_as_percent_of_the_mean_size": 5.0, "mean_absolute_difference_in_changes_between_members_as_percent_of_their_mean_size": 28.2}, "ωB97M(2) against ωB97M-V": {"on_each_member's_sign": {"agree": 4, "disagree": 0}, "on_each_pair's_order": {"agree": 6, "disagree": 0}, "mean_difference": 4.8, "mean_absolute_difference_as_percent_of_the_mean_size": 1.5, "mean_absolute_difference_in_changes_between_members_as_percent_of_their_mean_size": 7.8}, "CCSD(T) against ωB97M-V": {"on_each_member's_sign": {"agree": 4, "disagree": 0}, "on_each_pair's_order": {"agree": 6, "disagree": 0}, "mean_difference": 3.7, "mean_absolute_difference_as_percent_of_the_mean_size": 1.4, "mean_absolute_difference_in_changes_between_members_as_percent_of_their_mean_size": 15.3}}}, {"quantity": "the length of the bond that breaks, in Å", "methods_and_checks": ["Relaxed in PBE0-D3(BJ), in the DFT code. On 33 measured gas-phase bond lengths, PBE0-D3(BJ) is off by a mean of 0.009 Å (0.5%), and passes the marks that were set beforehand."], "members": [{"member": "SnH3F (X = H)", "PBE0-D3(BJ)": 1.703}, {"member": "SnMe3F (X = Me)", "PBE0-D3(BJ)": 2.133}, {"member": "SnFCl3 (X = Cl)", "PBE0-D3(BJ)": 2.282}, {"member": "SnF(OH)3 (X = OH, hydroxo)", "PBE0-D3(BJ)": 1.937}]}]}